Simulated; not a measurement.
{"subject": "A step of wet etching: the Si–Si bond of SiH(OH)–Si on an edge of a ten-atom cage cut from silicon and capped with H, as on a (100) face, attacked in water by F⁻, with 3 further water molecules", "context": "The cluster is a free molecule that stands for one site of silicon, with no lattice to hold it. The etchant is met in ammonium fluoride and buffered HF. Clusters and etchants are crossed systematically, so this needn't be a workable etch, and one step's rate isn't a film's etch rate.", "cluster_smiles": "O[SiH:1]1[SiH]2[SiH2][SiH]3[SiH2][SiH]([SiH2]2)[SiH2][SiH:2]1[SiH2]3", "etchant_smiles": "[F-:3]", "numbered_atoms": "1 is the centre, 2 leaves it, and 3 or an atom like it attacks. Protons on N, O, S and halogens are free to move, so the names are of the starting forms.", "total_charge": -1, "method": {"search": "A learned potential (OrbMol-v2), with a correction for the solvent that we fitted to DFT, searched at random for the complexes, intermediates and saddles, with protons passing directly or by way of the other molecules. It kept only paths on which the named etchant breaks the named bond, though a water may bind the centre too, and which leave the cluster's other bonds whole. So an attack by another of the molecules, on another bond or on a capping group may be faster. Most of that search ran on a quicker network that we taught to copy the potential, which then refined the lowest. All structures are closed shells, so no path by way of radicals, or of the solid's own electrons and holes, was searched.", "structures_and_vibrations": "B3LYP-D4 in PySCF, in a C-PCM continuum of water with SMD's radii (but at least 2 Å for metals), then converged the lowest candidates, followed each saddle downhill to both its ends by relaxations in short steps, and gave the vibrations, by differences of its forces. Its basis is def2-SVP on H to F, and def2-TZVP on heavier atoms without the main groups' f functions, with diffuse functions on N, chalcogens and halogens. Every structure, vibration and energy here is from DFT or beyond. ", "energies": "Final energies are single points by PySCF, in the def2-TZVPD basis with density fitting, in SMD's continuum of water at 25 °C, with SMD18's radii for Br and I and at least 2 Å for each metal. Elements past Kr have def2's scalar-relativistic core potentials, and there is no other relativity, no spin–orbit coupling and no counterpoise correction. The second continuum is C-PCM, with 1.2 times the van der Waals radii (1.32 Å for H, and at least 2.4 Å for metals) and no surface tensions. The values in a vacuum are on the same structures. There most ions with two or more negative charges don't bind their last electrons, which only the basis holds in. CCSD(T) is a composite estimate of its basis limit in a vacuum, with ωB97M-V's solvation energy added: Hartree–Fock in quadruple zeta, MP2's correlation extrapolated from triple and quadruple zeta (both by PySCF), and Psi4's DLPNO-CCSD(T) less its local MP2 in triple zeta, with its normal cut-offs, but for a tight one on pairs and looser ones on triples. The bases are jun-cc-pV(n+d)Z for H, B to F and Al to Cl, cc-pwCVnZ for the d block, and aug-cc-pwCVnZ less its highest diffuse shell for the heavier p block, with core potentials from Cu on. The d block's outer cores and the heavier p block's d shells are correlated, and other cores are frozen. On 14 small reactions of ours, the local approximation was 0.014 eV (0.6% of their mean size) from canonical CCSD(T) on average, and at most 0.04 eV (3%), and bound every complex a little too weakly.", "charges_and_bond_orders": "Charges, Wiberg's bond orders (both in intrinsic atomic orbitals) and frontier levels are ωB97M-V's in SMD. Atoms are numbered by their lines in that point's own structure, and angles are in degrees.", "free_energies": "A free energy adds to each method's energy the zero-point and thermal terms of a rigid rotor and harmonic oscillator, with Grimme's free-rotor entropy for soft modes, at 1 mol/L. Each state is the lowest arrangement that was found for it, with no symmetry number or entropy of conformers, so values are for one bond. Changes of conformer and of hydrogen bonds, the moves of protons away from an intermediate's centre or within the reactants' and products' complexes, and a metal's uptake of water are all taken to be fast.", "barriers_and_rates": "The barrier is the largest rise in free energy along the path, from the separate reactants, their complex, or any intermediate that is reached before that rise's top. B3LYP-D4, with estimated thermal terms, judges which minima off the path are so reached. But where such a minimum seemed deep enough to raise the barrier, and its way in lay within about 30 kJ/mol of that top, ωB97M-V at 25 °C settles it for all methods. Every method's barrier is along the path that is lowest by ωB97M-V, which needn't be its own lowest. Rates are Eyring's, with no tunnelling or recrossing. The continuum is that of pure water at 25 °C at every temperature, which is a rough stand-in for a hot or concentrated bath, and its own entropy is counted in the energy. Bringing molecules together costs a gas's entropy here, so a barrier from the separate reactants probably grows too fast with temperature, by roughly 15 kJ/mol in 100 K, and these rates give no reliable activation energy."}, "known_errors": "These calculations missed their check against measurements, in every method. On 31 measured rates of molecules in water, ωB97M-V's barriers are 13 kJ/mol (17%) off on average, which is over a hundredfold in rate. It orders 49 of 53 clearly different pairs of molecules' rates rightly, but its differences are about as far off as the measured ones are large. Against 19 etch rates of Si, Ge and their compounds, each taken as one site's barrier, it's 27 kJ/mol (30%) off, and orders only 16 of 21 clear pairs rightly, so it doesn't predict selectivities. Its 22 activation energies are 30 kJ/mol (51%) too low on average. No molecule tested an oxidation, fluoride's attack on Si, or any bond of Si or Ge but Si–O, and nothing tested HfO₂, ZrO₂, a low-k film or any III–V compound but AlN. For Si–Si and Si–H bonds, ωB97M-V's barriers are 4 kJ/mol (5%) off on average against five etch rates of silicon, in baths with no oxidant. In our own tests, three new searches in place of the one, with an earlier and less thorough way of following them up, moved 102 barriers by 4 kJ/mol (6%) on average, 13 of them by over 10, and by at most 26. Converging and vibrating the structures again in a triple-zeta basis on every atom moved 21 smaller cases' barriers by 1.2 kJ/mol (1.4%) on average, and by at most 4. The forces leave out the grid's response. Adding it, on a finer grid, moved 34 structures' free energies by 0.3 kJ/mol on average (0.4% of a typical barrier), and by at most 3.", "separate_reactants": {"about": "The zero of every level is the cluster alone at 1 mol/L, and the etchant together with its waters at 1 mol/L, each in the continuum.", "cluster": {"centre": "Si2", "centre's_charge": 0.74, "centre's_neighbours": [{"atoms": "Si2–Si10", "group": "SiH(Si)(Si), which leaves", "length_ang": 2.351, "bond_order": 0.94, "charge": -0.02}, {"atoms": "Si2–O1", "group": "OH", "length_ang": 1.675, "bond_order": 0.75, "charge": -0.9, "hydrogen_bonds_accepted": 0, "angle_from_the_leaving_atom": 111}, {"atoms": "Si2–Si3", "group": "SiH(Si)(Si)", "length_ang": 2.344, "bond_order": 0.97, "charge": 0.01, "angle_from_the_leaving_atom": 110}, {"atoms": "Si2–H13", "group": "H", "length_ang": 1.492, "bond_order": 0.9, "charge": -0.15, "angle_from_the_leaving_atom": 109}], "highest_filled_eV": -9.195, "lowest_empty_eV": 0.374}, "etchant_with_its_waters": {"molecules": "F⁻ + 3 H₂O", "highest_filled_eV": -11.043, "imaginary_modes_counted_as_real_per_cm": ["44i"]}}, "mechanism": "associative: the centre takes a new group, and the bond breaks afterwards", "lowest_path_found": [{"point": "the reactants' complex", "molecules": "Si₁₀H₁₆O + F⁻ + 3 H₂O", "free_energy_at_25_C_kJ_per_mol": {"ωB97M-V": 18.5, "PBE0-D3(BJ)": 14.9, "r²SCAN-D4": 10.6, "LC-ωPBE-D3(BJ)": 21.7, "ωB97M-V in C-PCM": 19.1}, "energy_without_thermal_terms_by_ωB97M-V_kJ_per_mol": -52.3, "centre": "Si2", "centre's_charge": 0.76, "centre's_neighbours": [{"atoms": "Si2–Si10", "group": "SiH(Si)(Si), which leaves", "length_ang": 2.356, "bond_order": 0.93, "charge": -0.03}, {"atoms": "Si2–O1", "group": "OH", "length_ang": 1.65, "bond_order": 0.8, "charge": -0.94, "hydrogen_bonds_accepted": 0, "angle_from_the_leaving_atom": 113}, {"atoms": "Si2–Si3", "group": "SiH(Si)(Si)", "length_ang": 2.357, "bond_order": 0.93, "charge": -0.03, "angle_from_the_leaving_atom": 109}, {"atoms": "Si2–H17", "group": "H", "length_ang": 1.49, "bond_order": 0.92, "charge": -0.14, "angle_from_the_leaving_atom": 108}]}, {"point": "saddle 1", "what": "Between the two ends of its descents, Si2–F12 forms.", "unstable_mode_per_cm": "84i", "that_mode_mostly_changes": ["Si2–F12"], "free_energy_at_25_C_kJ_per_mol": {"ωB97M-V": 44.6, "PBE0-D3(BJ)": 57.1, "r²SCAN-D4": 45.4, "LC-ωPBE-D3(BJ)": 56.9, "ωB97M-V in C-PCM": 44.3}, "energy_without_thermal_terms_by_ωB97M-V_kJ_per_mol": -28.9, "centre": "Si2", "centre's_charge": 0.77, "centre's_neighbours": [{"atoms": "Si2–Si10", "group": "SiH(Si)(Si), which leaves", "length_ang": 2.344, "bond_order": 0.94, "charge": 0.01}, {"atoms": "Si2–O1", "group": "OH", "length_ang": 1.686, "bond_order": 0.73, "charge": -0.9, "hydrogen_bonds_accepted": 0, "angle_from_the_leaving_atom": 120}, {"atoms": "Si2–Si3", "group": "SiH(Si)(Si)", "length_ang": 2.344, "bond_order": 0.94, "charge": 0.01, "angle_from_the_leaving_atom": 111}, {"atoms": "Si2–F12", "group": "F", "length_ang": 2.365, "bond_order": 0.12, "charge": -0.66, "hydrogen_bonds_accepted": 2, "angle_from_the_leaving_atom": 81}, {"atoms": "Si2–H17", "group": "H", "length_ang": 1.516, "bond_order": 0.85, "charge": -0.21, "angle_from_the_leaving_atom": 101}]}, {"point": "intermediate 1", "what": "an adduct", "molecules": "Si₁₀H₁₆OF⁻ + 3 H₂O", "free_energy_at_25_C_kJ_per_mol": {"ωB97M-V": 25.2, "PBE0-D3(BJ)": 30.2, "r²SCAN-D4": 24.6, "LC-ωPBE-D3(BJ)": 41.0, "ωB97M-V in C-PCM": 23.2}, "energy_without_thermal_terms_by_ωB97M-V_kJ_per_mol": -51.1, "centre": "Si2", "centre's_charge": 0.97, "centre's_neighbours": [{"atoms": "Si2–Si10", "group": "SiH(Si)(Si), which leaves", "length_ang": 2.481, "bond_order": 0.75, "charge": -0.11}, {"atoms": "Si2–O1", "group": "OH", "length_ang": 1.71, "bond_order": 0.67, "charge": -0.87, "hydrogen_bonds_accepted": 1, "angle_from_the_leaving_atom": 89}, {"atoms": "Si2–Si3", "group": "SiH(Si)(Si)", "length_ang": 2.367, "bond_order": 0.89, "charge": -0.04, "angle_from_the_leaving_atom": 98}, {"atoms": "Si2–F12", "group": "F", "length_ang": 1.81, "bond_order": 0.37, "charge": -0.65, "hydrogen_bonds_accepted": 1, "angle_from_the_leaving_atom": 173}, {"atoms": "Si2–H17", "group": "H", "length_ang": 1.497, "bond_order": 0.85, "charge": -0.2, "angle_from_the_leaving_atom": 88}]}, {"point": "held point 1", "what": "No lower saddle was found for this part, in which Si2–Si10 breaks. In its place this is the structure relaxed with Si2–Si10 held apart, from which DFT falls to the bonded side when it's let go.", "force_left_on_that_bond_eV_per_ang": 0.06, "free_energy_at_25_C_kJ_per_mol": {"ωB97M-V": 35.0, "PBE0-D3(BJ)": 46.7, "r²SCAN-D4": 37.8, "LC-ωPBE-D3(BJ)": 68.9, "ωB97M-V in C-PCM": 25.1}, "energy_without_thermal_terms_by_ωB97M-V_kJ_per_mol": -35.6, "centre": "Si2", "centre's_charge": 1.3, "centre's_neighbours": [{"atoms": "Si2–Si10", "group": "SiH(Si)(Si), which leaves", "length_ang": 3.818, "bond_order": 0.06, "charge": -0.43}, {"atoms": "Si2–O1", "group": "OH", "length_ang": 1.644, "bond_order": 0.77, "charge": -0.91, "hydrogen_bonds_accepted": 1, "angle_from_the_leaving_atom": 91}, {"atoms": "Si2–Si3", "group": "SiH(Si)(Si)", "length_ang": 2.347, "bond_order": 0.92, "charge": -0.07, "angle_from_the_leaving_atom": 79}, {"atoms": "Si2–F12", "group": "F", "length_ang": 1.644, "bond_order": 0.59, "charge": -0.6, "hydrogen_bonds_accepted": 0, "angle_from_the_leaving_atom": 164}, {"atoms": "Si2–H17", "group": "H", "length_ang": 1.48, "bond_order": 0.87, "charge": -0.19, "angle_from_the_leaving_atom": 62}]}, {"point": "intermediate 2", "what": "an intermediate with the bond broken and a new group on the centre", "molecules": "Si₁₀H₁₆OF⁻ + 3 H₂O", "free_energy_at_25_C_kJ_per_mol": {"ωB97M-V": 30.0, "PBE0-D3(BJ)": 38.7, "r²SCAN-D4": 29.3, "LC-ωPBE-D3(BJ)": 61.3, "ωB97M-V in C-PCM": 23.1}, "energy_without_thermal_terms_by_ωB97M-V_kJ_per_mol": -33.6, "centre": "Si2", "centre's_charge": 1.29, "centre's_neighbours": [{"atoms": "Si2–Si10", "group": "SiH(Si)(Si), which leaves", "length_ang": 4.209, "bond_order": 0, "charge": -0.38}, {"atoms": "Si2–O1", "group": "OH", "length_ang": 1.643, "bond_order": 0.78, "charge": -0.87, "hydrogen_bonds_accepted": 2, "angle_from_the_leaving_atom": 42}, {"atoms": "Si2–Si3", "group": "SiH(Si)(Si)", "length_ang": 2.342, "bond_order": 0.93, "charge": -0.06, "angle_from_the_leaving_atom": 79}, {"atoms": "Si2–F12", "group": "F", "length_ang": 1.637, "bond_order": 0.6, "charge": -0.59, "hydrogen_bonds_accepted": 0, "angle_from_the_leaving_atom": 101}, {"atoms": "Si2–H17", "group": "H", "length_ang": 1.481, "bond_order": 0.89, "charge": -0.17, "angle_from_the_leaving_atom": 145}]}, {"point": "saddle 2", "what": "Between the two ends of its descents, H16 moves from O1 to Si10.", "unstable_mode_per_cm": "1067i", "that_mode_mostly_changes": ["O1–H16", "Si10–H16"], "free_energy_at_25_C_kJ_per_mol": {"ωB97M-V": 42.3, "PBE0-D3(BJ)": 45.3, "r²SCAN-D4": 27.8, "LC-ωPBE-D3(BJ)": 66.6, "ωB97M-V in C-PCM": 35.0}, "energy_without_thermal_terms_by_ωB97M-V_kJ_per_mol": -13.1, "centre": "Si2", "centre's_charge": 1.29, "centre's_neighbours": [{"atoms": "Si2–Si10", "group": "SiH(Si)(Si), which leaves", "length_ang": 4.169, "bond_order": 0, "charge": -0.2}, {"atoms": "Si2–O1", "group": "OH", "length_ang": 1.615, "bond_order": 0.87, "charge": -0.95, "hydrogen_bonds_accepted": 2, "angle_from_the_leaving_atom": 39}, {"atoms": "Si2–Si3", "group": "SiH(Si)(Si)", "length_ang": 2.352, "bond_order": 0.91, "charge": -0.07, "angle_from_the_leaving_atom": 81}, {"atoms": "Si2–F12", "group": "F", "length_ang": 1.645, "bond_order": 0.58, "charge": -0.6, "hydrogen_bonds_accepted": 0, "angle_from_the_leaving_atom": 103}, {"atoms": "Si2–H17", "group": "H", "length_ang": 1.488, "bond_order": 0.88, "charge": -0.19, "angle_from_the_leaving_atom": 146}], "other_changing_bonds": [{"atoms": "O1–H16", "length_ang": 1.262, "bond_order": 0.37}, {"atoms": "Si10–H16", "length_ang": 1.833, "bond_order": 0.55}]}, {"point": "the products' complex", "molecules": "Si₁₀H₁₆OF⁻ + 3 H₂O", "free_energy_at_25_C_kJ_per_mol": {"ωB97M-V": -41.5, "PBE0-D3(BJ)": -20.8, "r²SCAN-D4": -39.0, "LC-ωPBE-D3(BJ)": -19.4, "ωB97M-V in C-PCM": -43.7}, "energy_without_thermal_terms_by_ωB97M-V_kJ_per_mol": -103.4, "centre": "Si2", "centre's_charge": 1.3, "centre's_neighbours": [{"atoms": "Si2–Si10", "group": "SiH₂(Si)(Si), which leaves", "length_ang": 4.536, "bond_order": 0, "charge": 0.21}, {"atoms": "Si2–O1", "group": "O", "length_ang": 1.585, "bond_order": 1.02, "charge": -1.06, "hydrogen_bonds_accepted": 2}, {"atoms": "Si2–Si3", "group": "SiH(Si)(Si)", "length_ang": 2.361, "bond_order": 0.88, "charge": -0.08}, {"atoms": "Si2–F12", "group": "F", "length_ang": 1.653, "bond_order": 0.57, "charge": -0.61, "hydrogen_bonds_accepted": 0}, {"atoms": "Si2–H17", "group": "H", "length_ang": 1.491, "bond_order": 0.82, "charge": -0.24}], "imaginary_modes_counted_as_real_per_cm": ["14i"]}], "barrier": {"at_25_C_kJ_per_mol": {"ωB97M-V": 44.6, "PBE0-D3(BJ)": 57.1, "r²SCAN-D4": 45.4, "LC-ωPBE-D3(BJ)": 68.9, "ωB97M-V in C-PCM": 44.3}, "range_over_the_methods_kJ_per_mol": 24.6, "that_range_as_percent_of_ωB97M-V's_barrier": 55, "by_ωB97M-V_it_runs": "from the separate reactants to saddle 1", "its_parts_by_ωB97M-V_kJ_per_mol": {"energy_in_a_vacuum": -109.4, "the_continuum": 80.5, "zero_point_energy": 11.8, "thermal_enthalpy": -3.2, "minus_T_times_entropy": 64.9}, "the_same_rise_by_the_structures'_B3LYP-D4_kJ_per_mol": 63.1}, "rates": [{"celsius": 25, "barrier_by_ωB97M-V_kJ_per_mol": 44.6, "log10_of_the_rate_per_second_with_1_mol_per_L_of_etchant": {"ωB97M-V": 5.0, "PBE0-D3(BJ)": 2.8, "r²SCAN-D4": 4.8, "LC-ωPBE-D3(BJ)": 0.7, "ωB97M-V in C-PCM": 5.0}, "log10_of_the_dilute_rate_constant_from_the_separate_reactants_by_ωB97M-V_L_per_mol_s": 5.0}, {"celsius": 80, "barrier_by_ωB97M-V_kJ_per_mol": 56.2, "log10_of_the_rate_per_second_with_1_mol_per_L_of_etchant": {"ωB97M-V": 4.6, "PBE0-D3(BJ)": 2.7, "r²SCAN-D4": 4.4, "LC-ωPBE-D3(BJ)": 1.0, "ωB97M-V in C-PCM": 4.6}}], "net_reaction": {"about": "That bond's reaction with the neutral reagent, between separate molecules in the continuum with no explicit water, each at 1 mol/L but for water, which is pure. Against eight measured equilibria, ωB97M-V's net reactions are 28 kJ/mol (109%) too favourable for the four in which HF replaces a borate's OH, and 6 (47%) off on average for the rest. Against the NBS tables (Wagman et al., J. Phys. Chem. Ref. Data 11, Suppl. 2, 1982), ωB97M-V in SMD hydrates a lone HF 14 kJ/mol (43%) too weakly, and a water 4 kJ/mol (16%) too strongly, which by itself makes the side with HF too high.", "smiles": "F + O[SiH]1[SiH]2[SiH2][SiH]3[SiH2][SiH]([SiH2]2)[SiH2][SiH]1[SiH2]3 >> O[SiH](F)[SiH]1[SiH2][SiH]2[SiH2][SiH2][SiH2][SiH]([SiH2]2)[SiH2]1", "free_energy_at_25_C_kJ_per_mol": {"ωB97M-V": -93.8, "PBE0-D3(BJ)": -69.3, "r²SCAN-D4": -87.3, "LC-ωPBE-D3(BJ)": -76.8, "CCSD(T)": -83.5, "ωB97M-V in C-PCM": -92.9}, "energy_without_thermal_terms_by_ωB97M-V_kJ_per_mol": -127.0}, "other_saddles_or_held_points": {"about": "These are the structures' own B3LYP-D4 energies, with no thermal terms, above the reactants' complex. None is on the paths above.", "list": [{"between": ["the products' complex", "intermediate 1"], "is_a_saddle": true, "energy_kJ_per_mol": 74.6, "changing_bonds_ang": ["O–H 1.48", "Si–H 1.88", "O–H 1.22", "O–H 1.05"]}]}, "starts_in_the_search": 9911, "series": ["A bond on an edge of a ten-atom cage cut from silicon and capped with H, as on a (100) face, in which what changes is the centre's groups", "SiH(OH)–Si on an edge of a ten-atom cage cut from silicon and capped with H, as on a (100) face with each etchant"], "structures_ang": {"the separate cluster": ["O -1.976 -3.058 0.695", "Si -0.884 -2.355 -0.363", "Si 1.015 -1.841 0.912", "Si 2.613 -0.806 -0.463", "Si 1.733 1.164 -1.385", "Si 1.101 2.618 0.346", "Si -0.516 1.591 1.704", "Si 0.389 -0.368 2.629", "Si -2.395 1.059 0.401", "Si -1.772 -0.402 -1.326", "Si -0.151 0.630 -2.676", "H -2.850 -3.300 0.350", "H -0.534 -3.320 -1.445", "H 1.585 -3.091 1.494", "H 3.022 -1.736 -1.552", "H 3.824 -0.490 0.345", "H 2.763 1.818 -2.243", "H 0.550 3.876 -0.231", "H 2.293 2.974 1.164", "H -0.912 2.523 2.800", "H 1.577 -0.027 3.460", "H -0.615 -1.022 3.514", "H -2.979 2.306 -0.166", "H -3.434 0.418 1.254", "H -2.968 -0.747 -2.151", "H -0.719 1.867 -3.280", "H 0.240 -0.282 -3.787"], "the reactants' complex": ["O 1.662 -1.335 2.397", "Si 0.042 -1.111 2.176", "Si -0.539 1.105 1.618", "Si -2.882 1.282 1.672", "Si -3.841 -0.167 0.095", "Si -3.064 0.373 -2.053", "Si -0.723 0.207 -2.111", "Si 0.147 1.718 -0.541", "Si -0.103 -1.996 -1.590", "Si -0.869 -2.558 0.555", "Si -3.210 -2.372 0.589", "F 3.294 -0.570 0.659", "O 4.636 2.432 -1.130", "O 3.797 1.837 1.510", "O 3.745 -0.147 -1.859", "H 2.308 -1.044 1.670", "H -0.598 -1.430 3.484", "H 0.044 2.054 2.613", "H -3.392 0.944 3.031", "H -3.290 2.684 1.373", "H -5.328 -0.045 0.138", "H -3.479 1.758 -2.409", "H -3.669 -0.554 -3.051", "H -0.233 0.559 -3.476", "H 1.627 1.780 -0.641", "H -0.382 3.078 -0.846", "H 1.377 -2.141 -1.665", "H -0.697 -2.921 -2.597", "H -0.486 -3.969 0.862", "H -3.730 -2.757 1.932", "H -3.810 -3.299 -0.411", "H 4.345 1.570 -1.504", "H 4.370 2.358 -0.188", "H 3.579 0.908 1.217", "H 2.941 2.244 1.708", "H 3.520 -0.358 -0.910", "H 2.893 -0.118 -2.318"], "saddle 1": ["O 0.813 3.042 0.055", "Si 1.167 1.425 -0.264", "Si 0.161 0.354 -2.090", "Si 1.731 -1.221 -2.855", "Si 2.223 -2.753 -1.144", "Si 0.240 -3.859 -0.544", "Si -1.342 -2.302 0.224", "Si -1.784 -0.829 -1.548", "Si -0.433 -1.260 2.118", "Si 1.489 -0.069 1.514", "Si 3.059 -1.645 0.751", "F -1.054 1.326 0.544", "O -2.574 4.619 1.497", "O -1.083 2.607 2.788", "O -2.413 3.042 -0.832", "H 1.558 3.630 -0.140", "H 2.589 1.570 -0.770", "H -0.108 1.314 -3.204", "H 2.986 -0.549 -3.298", "H 1.200 -1.975 -4.028", "H 3.221 -3.752 -1.629", "H -0.296 -4.599 -1.723", "H 0.530 -4.865 0.518", "H -2.587 -3.041 0.595", "H -2.947 0.051 -1.261", "H -2.176 -1.675 -2.716", "H -1.439 -0.431 2.831", "H -0.046 -2.354 3.062", "H 2.071 0.620 2.706", "H 4.352 -0.985 0.411", "H 3.348 -2.660 1.805", "H -1.062 2.072 1.943", "H -2.603 4.156 0.629", "H -1.577 2.062 3.416", "H -2.079 3.984 2.062", "H -3.236 2.604 -1.091", "H -1.898 2.346 -0.332"], "intermediate 1": ["O 0.140 1.026 2.735", "Si 0.543 -0.460 1.992", "Si 1.578 -0.597 -0.132", "Si 1.280 -2.758 -1.014", "Si -0.967 -3.182 -1.533", "Si -1.637 -1.661 -3.189", "Si -1.423 0.526 -2.368", "Si 0.821 0.883 -1.794", "Si -2.704 0.755 -0.419", "Si -1.809 -0.660 1.227", "Si -2.247 -2.816 0.396", "F 2.182 -0.326 2.748", "O 2.419 3.692 0.787", "O 3.740 1.928 2.508", "O -0.236 3.361 1.376", "H 0.852 1.365 3.303", "H 0.365 -1.745 2.739", "H 3.060 -0.395 -0.062", "H 1.764 -3.779 -0.039", "H 2.109 -2.915 -2.245", "H -1.117 -4.577 -2.045", "H -0.806 -1.832 -4.415", "H -3.053 -1.922 -3.578", "H -1.834 1.498 -3.426", "H 1.005 2.301 -1.376", "H 1.671 0.686 -3.006", "H -4.137 0.479 -0.736", "H -2.644 2.189 0.000", "H -2.752 -0.529 2.394", "H -3.686 -3.049 0.070", "H -1.875 -3.857 1.401", "H 2.557 3.412 -0.130", "H 1.445 3.591 0.934", "H 3.255 2.521 1.891", "H 3.194 1.118 2.564", "H -0.207 2.476 1.814", "H -0.844 3.255 0.628"], "held point 1": ["O 1.656 -2.460 -1.374", "Si 1.716 -0.908 -1.915", "Si -0.349 0.207 -1.965", "Si 0.075 2.490 -2.323", "Si 0.289 3.646 -0.301", "Si -1.827 3.486 0.699", "Si -2.084 1.300 1.502", "Si -1.892 -0.258 -0.250", "Si -0.340 0.893 3.018", "Si 1.520 0.438 1.653", "Si 1.963 2.670 1.030", "F 2.076 -1.125 -3.504", "O -1.010 -4.300 0.888", "O 1.376 -2.946 1.191", "O -0.737 -3.849 -1.821", "H 1.599 -2.657 -0.387", "H 2.882 -0.166 -1.386", "H -0.975 -0.310 -3.224", "H -1.043 3.065 -3.125", "H 1.310 2.610 -3.151", "H 0.587 5.079 -0.611", "H -1.947 4.440 1.840", "H -2.889 3.853 -0.284", "H -3.456 1.143 2.079", "H -1.601 -1.604 0.310", "H -3.216 -0.366 -0.936", "H -0.324 2.025 4.003", "H -0.748 -0.302 3.825", "H 2.601 0.373 2.728", "H 3.211 2.775 0.206", "H 2.187 3.641 2.152", "H -0.885 -5.241 1.082", "H -0.979 -4.233 -0.099", "H 1.225 -1.997 1.410", "H 0.488 -3.382 1.201", "H -0.597 -4.630 -2.376", "H 0.138 -3.401 -1.784"], "intermediate 2": ["O -2.108 0.009 -1.006", "Si -2.827 0.351 0.431", "Si -1.387 0.301 2.278", "Si -0.242 2.332 2.613", "Si 2.015 2.377 1.968", "Si 3.035 0.384 2.662", "Si 2.109 -1.388 1.437", "Si -0.094 -1.665 2.196", "Si 2.212 -0.933 -0.865", "Si 0.905 0.941 -1.423", "Si 2.193 2.595 -0.362", "F -3.483 1.847 0.323", "O -3.296 0.090 -3.595", "O -1.329 -2.603 -1.796", "O -2.094 -2.332 -4.427", "H -1.159 0.394 -1.144", "H -3.984 -0.567 0.549", "H -2.321 0.153 3.437", "H -0.330 2.617 4.075", "H -1.000 3.414 1.921", "H 2.639 3.527 2.692", "H 4.504 0.463 2.412", "H 2.851 0.167 4.127", "H 2.833 -2.651 1.783", "H -0.823 -2.664 1.364", "H -0.049 -2.211 3.584", "H 3.671 -0.927 -1.211", "H 1.683 -2.174 -1.527", "H 1.387 1.140 -2.850", "H 3.660 2.639 -0.670", "H 1.699 3.973 -0.679", "H -2.908 -0.729 -3.974", "H -2.928 0.120 -2.689", "H -0.364 -2.604 -1.686", "H -1.614 -1.726 -1.462", "H -1.747 -2.493 -3.515", "H -1.308 -2.165 -4.968"], "saddle 2": ["O -2.042 0.007 -1.010", "Si -2.782 0.373 0.378", "Si -1.403 0.298 2.281", "Si -0.251 2.307 2.696", "Si 1.934 2.420 1.851", "Si 3.076 0.498 2.558", "Si 2.140 -1.372 1.498", "Si -0.065 -1.640 2.261", "Si 2.258 -1.088 -0.829", "Si 0.922 0.728 -1.502", "Si 1.967 2.578 -0.491", "F -3.386 1.900 0.285", "O -2.932 0.305 -3.619", "O -1.471 -2.579 -1.726", "O -1.731 -2.143 -4.423", "H -0.845 0.375 -1.167", "H -3.990 -0.476 0.560", "H -2.353 0.133 3.425", "H -0.179 2.472 4.177", "H -1.068 3.441 2.177", "H 2.574 3.624 2.464", "H 4.521 0.606 2.204", "H 2.992 0.362 4.041", "H 2.887 -2.597 1.919", "H -0.760 -2.687 1.459", "H 0.001 -2.148 3.663", "H 3.708 -1.012 -1.186", "H 1.757 -2.359 -1.441", "H 1.276 0.897 -2.963", "H 3.396 2.771 -0.888", "H 1.276 3.855 -0.849", "H -2.561 -0.517 -4.004", "H -2.674 0.249 -2.671", "H -0.548 -2.728 -1.467", "H -1.679 -1.665 -1.413", "H -1.612 -2.391 -3.472", "H -2.355 -2.795 -4.776"], "the products' complex": ["O -1.907 -2.279 -0.682", "Si -0.787 -1.411 -1.393", "Si 1.337 -1.670 -0.395", "Si 3.056 -0.560 -1.542", "Si 2.764 1.768 -1.499", "Si 2.743 2.513 0.725", "Si 1.004 1.453 1.889", "Si 1.294 -0.875 1.813", "Si -1.082 2.047 0.968", "Si -0.903 3.115 -1.120", "Si 0.762 2.354 -2.595", "F -0.583 -1.867 -2.969", "O -3.230 -2.710 2.817", "O -4.010 -1.251 0.532", "O -1.317 -4.003 1.218", "H -3.210 -1.598 0.030", "H -1.141 0.032 -1.525", "H 1.670 -3.126 -0.356", "H 3.110 -1.017 -2.960", "H 4.369 -0.889 -0.916", "H 3.900 2.410 -2.223", "H 4.048 2.203 1.372", "H 2.554 3.990 0.766", "H 1.026 1.893 3.315", "H 2.577 -1.216 2.493", "H 0.194 -1.524 2.578", "H -1.755 3.002 1.895", "H -1.948 0.843 0.874", "H -0.568 4.539 -0.826", "H 1.052 3.469 -3.541", "H 0.276 1.205 -3.406", "H -1.519 -3.381 0.453", "H -2.541 -3.240 2.356", "H -3.582 -2.141 2.096", "H -3.834 -0.305 0.651", "H -2.228 3.105 -1.804", "H -1.591 -4.879 0.912"]}, "run_times": ["search by a learned potential (OrbMol-v2) plus a model of solvation (37 atoms): 806 s on 32 vCPUs (AMD EPYC).", "convergence of saddles, with the descents to their ends, by B3LYP-D4 in C-PCM water, in PySCF, 4 runs (37 atoms): 1,636 to 3,963 s each on 16 vCPUs (AMD EPYC, Intel Xeon).", "relaxation of the lowest candidates by B3LYP-D4 in C-PCM water, in PySCF, 6 runs (27 to 37 atoms): 231 to 2,324 s each on 16 vCPUs (AMD EPYC).", "vibrations by B3LYP-D4 in C-PCM water, in PySCF, 16 runs (27 to 37 atoms): 805 to 1,622 s each on 32 vCPUs (AMD EPYC, Intel Xeon).", "search by a learned potential (OrbMol-v2) plus a model of solvation, 3 runs (10 to 29 atoms): 56 to 291 s each on 16 vCPUs (AMD EPYC, Intel Xeon).", "relaxation of the lowest candidates by B3LYP-D4 in C-PCM water, in PySCF, 2 runs (2 to 10 atoms): 12 to 149 s each on 4 vCPUs (AMD EPYC, Intel Xeon).", "vibrations by B3LYP-D4 in C-PCM water, in PySCF, 2 runs (2 to 10 atoms): 7 to 75 s each on 4 vCPUs (AMD EPYC, Intel Xeon).", "search by a learned potential (OrbMol-v2) plus a model of solvation (2 atoms): 11 s on 4 vCPUs (AMD EPYC).", "def2-TZVPD single points in PySCF, in four functionals in SMD water, and in ωB97M-V also in C-PCM and a vacuum, 7 runs (37 atoms): 743 to 1,041 s each on 16 vCPUs (AMD EPYC, Intel Xeon).", "def2-TZVPD single points in PySCF, in four functionals in SMD water, and in ωB97M-V also in C-PCM and a vacuum, 2 runs (27 to 29 atoms): 688 to 860 s each on 8 vCPUs (AMD EPYC).", "def2-TZVPD single points in PySCF, in four functionals in SMD water, and in ωB97M-V also in C-PCM and a vacuum, 2 runs (2 to 10 atoms): 11 to 136 s each on 4 vCPUs (AMD EPYC, Intel Xeon)."]}